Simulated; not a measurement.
{"series": "Ions by the loss of O from WO₃₋ₙSₙ, in the gas", "what_changes": "the number of O ligands that S replaces, n", "about": "These values are gathered from the members' own records, and the series may have further members that aren't given here. A pair of members is compared in the methods that have both. The methods disagree on it if two put it in opposite orders, each by more than any stated margin, and it's otherwise too close to tell if one is within that margin. Signs are counted likewise. A percentage is null where the mean size is within the margin. Agreement between methods doesn't show that they're right.", "quantities": [{"quantity": "the threshold at 0 K of dissociative attachment, with the electron on what is lost, in eV", "methods_and_checks": ["A threshold is the least energy that an electron has to bring for the parts at rest, with no barrier or resonance calculated, and a negative one means that the step gives out energy. Single points in PySCF, in a triple-zeta basis with diffuse functions (quadruple zeta for CCSD(T)), on ωB97X-D3(BJ) structures, with a shared spin–orbit shift and, unless the value is vertical, zero-point energy. A member may never have been made. Each ion has the lowest form that any start reached. Other isomers weren't searched for, and may lie lower. Thresholds of attachment aren't checked against measurements."], "members": [{"member": "e⁻ + WO3 → WO2 + O⁻", "note": "In ωB97M-V, WO2 is a mixture of spins (⟨S²⟩ is 0.44, against 0.00 for a pure singlet), and no energy is corrected for that.", "ωB97M-V": 4.54, "PBE0-D3(BJ)": 4.72, "r²SCAN-D4": 4.88, "B2GP-PLYP-D3(BJ)": 4.97, "CCSD(T)": 4.72}, {"member": "e⁻ + WO2S → WOS + O⁻", "note": "The methods disagree on the spin of WOS: the triplet is lower in PBE0-D3(BJ), by up to 0.05 eV. The relaxed WOS is taken as the singlet in every method. In ωB97M-V, WOS is a mixture of spins (⟨S²⟩ is 0.66, against 0.00 for a pure singlet), and no energy is corrected for that.", "ωB97M-V": 4.78, "PBE0-D3(BJ)": 4.93, "r²SCAN-D4": 5.07, "B2GP-PLYP-D3(BJ)": 5.22, "CCSD(T)": 5.03}, {"member": "e⁻ + WOS2 → WS2 + O⁻", "note": "The singlet of WS2 lies too close to its triplet to be sure of its spin.", "ωB97M-V": 4.89, "PBE0-D3(BJ)": 4.98, "r²SCAN-D4": 5.15, "B2GP-PLYP-D3(BJ)": 5.41, "CCSD(T)": 5.19}], "agreement": {"margin": 0.05, "all methods": {"on_each_member's_sign": {"agree": 3, "disagree": 0}, "on_each_pair's_order": {"agree": 2, "disagree": 0, "too_close_to_tell": 1}}, "PBE0-D3(BJ) against ωB97M-V": {"on_each_member's_sign": {"agree": 3, "disagree": 0}, "on_each_pair's_order": {"agree": 2, "disagree": 0, "too_close_to_tell": 1}, "mean_difference": 0.14, "mean_absolute_difference_as_percent_of_the_mean_size": 3.0, "mean_absolute_difference_in_changes_between_members_as_percent_of_their_mean_size": 25.7}, "r²SCAN-D4 against ωB97M-V": {"on_each_member's_sign": {"agree": 3, "disagree": 0}, "on_each_pair's_order": {"agree": 3, "disagree": 0}, "mean_difference": 0.297, "mean_absolute_difference_as_percent_of_the_mean_size": 6.3, "mean_absolute_difference_in_changes_between_members_as_percent_of_their_mean_size": 22.9}, "B2GP-PLYP-D3(BJ) against ωB97M-V": {"on_each_member's_sign": {"agree": 3, "disagree": 0}, "on_each_pair's_order": {"agree": 3, "disagree": 0}, "mean_difference": 0.463, "mean_absolute_difference_as_percent_of_the_mean_size": 9.8, "mean_absolute_difference_in_changes_between_members_as_percent_of_their_mean_size": 25.7}, "CCSD(T) against ωB97M-V": {"on_each_member's_sign": {"agree": 3, "disagree": 0}, "on_each_pair's_order": {"agree": 3, "disagree": 0}, "mean_difference": 0.243, "mean_absolute_difference_as_percent_of_the_mean_size": 5.1, "mean_absolute_difference_in_changes_between_members_as_percent_of_their_mean_size": 34.3}}}, {"quantity": "the threshold at 0 K of dissociative ionisation, in eV", "methods_and_checks": ["A threshold is the least energy that an electron has to bring for the parts at rest, with no barrier or resonance calculated, and a negative one means that the step gives out energy. Single points in PySCF, in a triple-zeta basis with diffuse functions (quadruple zeta for CCSD(T)), on ωB97X-D3(BJ) structures, with a shared spin–orbit shift and, unless the value is vertical, zero-point energy. A member may never have been made. Each ion has the lowest form that any start reached. Other isomers weren't searched for, and may lie lower. The check that follows covers only the members that are marked as within it. On 16 measured thresholds of dissociative ionisation (of halomethanes, three hydrides and three carbonyls), ωB97M-V is off by a mean of 0.25 eV (2.1%), which passes the limit of 3% that was set beforehand, as do its trends."], "members": [{"member": "e⁻ + WO3 → WO2⁺ + O + 2 e⁻", "ωB97M-V": 14.83, "PBE0-D3(BJ)": 14.8, "r²SCAN-D4": 15.06, "B2GP-PLYP-D3(BJ)": 14.93, "CCSD(T)": 14.8}, {"member": "e⁻ + WO2S → WOS⁺ + O + 2 e⁻", "note": "In the reference determinant of B2GP-PLYP-D3(BJ), WOS⁺ is a mixture of spins (⟨S²⟩ is 1.03, against 0.75 for a pure doublet), which makes B2GP-PLYP-D3(BJ) less sure.", "ωB97M-V": 14.63, "PBE0-D3(BJ)": 14.59, "r²SCAN-D4": 14.87, "B2GP-PLYP-D3(BJ)": 14.92, "CCSD(T)": 14.64}, {"member": "e⁻ + WOS2 → WS2⁺ + O + 2 e⁻", "note": "In the reference determinant of B2GP-PLYP-D3(BJ), WS2⁺ is a mixture of spins (⟨S²⟩ is 1.10, against 0.75 for a pure doublet), which makes B2GP-PLYP-D3(BJ) less sure.", "ωB97M-V": 14.47, "PBE0-D3(BJ)": 14.43, "r²SCAN-D4": 14.73, "B2GP-PLYP-D3(BJ)": 14.8, "CCSD(T)": 14.51}], "agreement": {"margin": 0.05, "all methods": {"on_each_member's_sign": {"agree": 3, "disagree": 0}, "on_each_pair's_order": {"agree": 2, "disagree": 0, "too_close_to_tell": 1}}, "PBE0-D3(BJ) against ωB97M-V": {"on_each_member's_sign": {"agree": 3, "disagree": 0}, "on_each_pair's_order": {"agree": 3, "disagree": 0}, "mean_difference": -0.0367, "mean_absolute_difference_as_percent_of_the_mean_size": 0.3, "mean_absolute_difference_in_changes_between_members_as_percent_of_their_mean_size": 2.8}, "r²SCAN-D4 against ωB97M-V": {"on_each_member's_sign": {"agree": 3, "disagree": 0}, "on_each_pair's_order": {"agree": 3, "disagree": 0}, "mean_difference": 0.243, "mean_absolute_difference_as_percent_of_the_mean_size": 1.7, "mean_absolute_difference_in_changes_between_members_as_percent_of_their_mean_size": 8.3}, "B2GP-PLYP-D3(BJ) against ωB97M-V": {"on_each_member's_sign": {"agree": 3, "disagree": 0}, "on_each_pair's_order": {"agree": 2, "disagree": 0, "too_close_to_tell": 1}, "mean_difference": 0.24, "mean_absolute_difference_as_percent_of_the_mean_size": 1.6, "mean_absolute_difference_in_changes_between_members_as_percent_of_their_mean_size": 63.9}, "CCSD(T) against ωB97M-V": {"on_each_member's_sign": {"agree": 3, "disagree": 0}, "on_each_pair's_order": {"agree": 3, "disagree": 0}, "mean_difference": 0.00667, "mean_absolute_difference_as_percent_of_the_mean_size": 0.2, "mean_absolute_difference_in_changes_between_members_as_percent_of_their_mean_size": 19.4}}}, {"quantity": "the threshold at 0 K of dissociative attachment, with the electron on what remains, in eV", "methods_and_checks": ["A threshold is the least energy that an electron has to bring for the parts at rest, with no barrier or resonance calculated, and a negative one means that the step gives out energy. Single points in PySCF, in a triple-zeta basis with diffuse functions (quadruple zeta for CCSD(T)), on ωB97X-D3(BJ) structures, with a shared spin–orbit shift and, unless the value is vertical, zero-point energy. A member may never have been made. Each ion has the lowest form that any start reached. Other isomers weren't searched for, and may lie lower. Thresholds of attachment aren't checked against measurements."], "members": [{"member": "e⁻ + WO3 → WO2⁻ + O", "note": "In the reference determinant of CCSD(T), WO2⁻ is a mixture of spins (⟨S²⟩ is 1.09, against 0.75 for a pure doublet), which makes CCSD(T) and B2GP-PLYP-D3(BJ) less sure.", "ωB97M-V": 3.83, "PBE0-D3(BJ)": 3.99, "r²SCAN-D4": 4.27, "B2GP-PLYP-D3(BJ)": 4.38, "CCSD(T)": 4.05}, {"member": "e⁻ + WO2S → WOS⁻ + O", "note": "CCSD(T) is unsure, since its triples move it by 0.76 eV for this value.", "ωB97M-V": 3.89, "PBE0-D3(BJ)": 3.97, "r²SCAN-D4": 4.36, "B2GP-PLYP-D3(BJ)": 4.53, "CCSD(T)": 4.17}, {"member": "e⁻ + WOS2 → WS2⁻ + O", "note": "CCSD(T) is unsure, since its triples move it by 0.80 eV for this value.", "ωB97M-V": 3.77, "PBE0-D3(BJ)": 3.84, "r²SCAN-D4": 4.23, "B2GP-PLYP-D3(BJ)": 4.5, "CCSD(T)": 4.09}], "agreement": {"margin": 0.05, "all methods": {"on_each_member's_sign": {"agree": 3, "disagree": 0}, "on_each_pair's_order": {"agree": 0, "disagree": 1, "too_close_to_tell": 2}}, "PBE0-D3(BJ) against ωB97M-V": {"on_each_member's_sign": {"agree": 3, "disagree": 0}, "on_each_pair's_order": {"agree": 2, "disagree": 0, "too_close_to_tell": 1}, "mean_difference": 0.103, "mean_absolute_difference_as_percent_of_the_mean_size": 2.7, "mean_absolute_difference_in_changes_between_members_as_percent_of_their_mean_size": 75.0}, "r²SCAN-D4 against ωB97M-V": {"on_each_member's_sign": {"agree": 3, "disagree": 0}, "on_each_pair's_order": {"agree": 2, "disagree": 0, "too_close_to_tell": 1}, "mean_difference": 0.457, "mean_absolute_difference_as_percent_of_the_mean_size": 11.9, "mean_absolute_difference_in_changes_between_members_as_percent_of_their_mean_size": 25.0}, "B2GP-PLYP-D3(BJ) against ωB97M-V": {"on_each_member's_sign": {"agree": 3, "disagree": 0}, "on_each_pair's_order": {"agree": 1, "disagree": 1, "too_close_to_tell": 1}, "mean_difference": 0.64, "mean_absolute_difference_as_percent_of_the_mean_size": 16.7, "mean_absolute_difference_in_changes_between_members_as_percent_of_their_mean_size": 150.0}, "CCSD(T) against ωB97M-V": {"on_each_member's_sign": {"agree": 3, "disagree": 0}, "on_each_pair's_order": {"agree": 2, "disagree": 0, "too_close_to_tell": 1}, "mean_difference": 0.273, "mean_absolute_difference_as_percent_of_the_mean_size": 7.1, "mean_absolute_difference_in_changes_between_members_as_percent_of_their_mean_size": 83.3}}}]}